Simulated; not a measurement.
{"formula": "NaCuS2", "space_group": "Pnnm", "property": "relaxed structure and formation energy", "method": {"name": "r²SCAN", "program": "dft", "known_error": "On compounds other than oxides and halides in our tests, it missed measured formation enthalpies by 0.06 eV per atom and volumes by 1.6% on average. Its competing phases and elements may have used any of our builds. Put on one zero, their energies agreed within 0.13 meV per atom in nine of ten, but about one magnetic run in fifty ended in another state."}, "notes": ["A learned potential took the relaxation's first steps, and DFT finished it. No distortion of lower symmetry was looked for, except any that an order of spins or orbitals brings, so the crystal may be unstable against one.", "The hull is built from a list of measured and predicted phases of these elements, in the same method. Most of those were relaxed by a learned potential and then loosely by DFT, which in a few left the potential's cell as it was.", "In our tests the cohesive energies of 22 transition metals missed by 0.4 eV per atom on average, and a compound carries its elements' errors in proportion.", "The formation energy is relative to bcc Na, fcc Cu and orthorhombic S₈.", "Our list of phases has no other structure of this formula, so none was compared.", "r²SCAN puts Cu's and Ag's filled d levels too high, so such a compound's gap is typically 0.6 to 1.1 eV too narrow, and can close."], "structure": {"cell": {"a": 6.561, "b": 7.166, "c": 3.35}, "sites": [["Na", "2a", 0, 0, 0], ["Cu", "2d", 0, 0.5, 0.5], ["S", "4g", 0.1666, 0.3673, 0]], "relaxed_in": "r²SCAN", "before_relaxation": {"source": "a calculated one from the Alexandria database", "space_group": "Pnnm", "cell": {"a": 6.615, "b": 7.255, "c": 3.391}, "sites": [["Na", "2a", 0, 0, 0], ["Cu", "2d", 0, 0.5, 0.5], ["S", "4g", 0.164, 0.3679, 0]]}}, "values": {"formation_energy_eV_per_atom": -0.635, "energy_above_hull_meV_per_atom": 33, "cohesive_energy_eV_per_atom": 3.35, "band_gap_eV": 1.01, "gap_is_direct": false, "least_direct_gap_eV": 1.27, "density_g_per_cm3": 3.18, "volume_Å3_per_atom": 19.69, "magnetic_order": "none", "dimensions_of_bonding": 3, "is_polar": false, "nearest_neighbours_Å": {"Cu–S": 2.21, "Na–S": 2.85}, "neighbours": {"Na": "6 S (2 at 2.85 and 4 at 2.91 Å) [NaS₆ octahedron, angles 70 to 110°]", "Cu": "4 S at 2.21 Å [CuS₄ square, angles 82 to 98°]", "S": "2 Cu at 2.21 Å (98° apart) and 3 Na (1 at 2.85 and 2 at 2.91 Å)"}, "shortest_distances_of_other_pairs_Å": {"Na–Cu": 3.28, "Na–Na": 3.35, "Cu–Cu": 3.35}, "lowest_mixture_of_other_formulas": [{"formula": "NaCu2S2", "space_group": "P-3m1", "share_of_atoms": 0.625, "formation_energy_eV_per_atom": -0.643, "structure_is_from": "Alexandria"}, {"formula": "NaS2", "space_group": "I-42d", "share_of_atoms": 0.375, "formation_energy_eV_per_atom": -0.709, "structure_is_from": "the Materials Project"}], "energy_above_that_mixture_meV_per_atom": 33}, "notes_on_the_results": {"notes": ["Through its 6 S, Na shares edges with 2 Na and 2 Cu, and corners with 8 Na (Na–S–Na 126°) and 8 Cu. Through its 4 S, Cu shares edges with 2 Na and 2 Cu, and corners with 8 Na.", "The relaxed crystal is itself among the listed phases, one from Alexandria.", "No moments survive from a start with parallel spins.", "The band gap is indirect, from Γ to a point near k = (0.37, 0.03, 0.22). The least direct gap lies at a point near k = (0.23, 0.02, 0.21). Here k is in the reciprocal axes of the conventional cell."]}, "run_times": {"relaxation_and_ground_state": ["The learned potential PET-MAD, first guess at the structure, which DFT may not use (8 atoms): 9 s on 4 vCPUs (AMD EPYC).", "r²SCAN single point, 2 runs (8 atoms): 5 s (60 k-points, spin-polarised) and 17 s (270 k-points) on 4 vCPUs.", "r²SCAN relaxation (8 atoms, 60 k-points, 5 steps): 6 s on 4 vCPUs (AMD EPYC 9R45).", "r²SCAN single point with band energies, 3 runs (8 atoms, 60 k-points): from 4 s (bands at 22 k-points) to 8 s (bands at 17 k-points) on 4 vCPUs (Intel Xeon), summing to 20 s.", "Together these used 3.8 vCPU-minutes."]}}